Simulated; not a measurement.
{"formula": "Mg4HfIn7", "space_group": "P-3m1", "property": "plasma frequency and Fermi velocity", "method": {"name": "r²SCAN", "program": "The DFT code and BoltzTraP2 26.3.1", "known_error": "In our tests on 28 metals, its plasma frequencies missed the measured ones by 13% in the median and were mostly too high, most of all in the magnets Fe and FeSn, at 1.7 and 2.6 times the measured."}, "notes": ["BoltzTraP2 interpolated the bands from 1593 irreducible k-points. The sums over the Fermi surface are at 300 K, without spin–orbit coupling. The plasma frequency is Drude's, unscreened. All electrons are taken to have one mean free path λ, which isn't calculated. Correlations that make electrons heavier are left out."], "structure": {"cell": {"a": 3.326, "c": 29.22}, "sites": [["Mg", "2d", "1/3", "2/3", 0.1651], ["Mg", "2d", "1/3", "2/3", 0.4181], ["Hf", "1a", 0, 0, 0], ["In", "1b", 0, 0, 0.5], ["In", "2c", 0, 0, 0.2487], ["In", "2d", "1/3", "2/3", 0.6655], ["In", "2d", "1/3", "2/3", 0.9164]], "relaxed_in": "r²SCAN", "starting_structure": "a calculated one from the Alexandria database"}, "values": {"plasma_frequency_eV": 5.91, "rms_fermi_velocity_1e5_m_per_s": 8.24, "resistivity_times_mean_free_path_1e-16_ohm_m2": 13.3, "lowest_plasma_frequency_eV": 2.99, "highest_plasma_frequency_eV": 6.92, "resistivity_times_mean_free_path_along_best_axis_1e-16_ohm_m2": 10.5, "resistivity_times_mean_free_path_along_worst_axis_1e-16_ohm_m2": 28.9}, "ground_state": {"method": "r²SCAN", "program": "dft", "energy_above_hull_meV_per_atom": 78, "magnetic_order": "none"}, "notes_on_the_results": {"notes": ["The plasma frequency is 6.92 eV in the ab plane and 2.99 along c, with a root mean square of 5.91. On their own k-mesh, these sums have 0.46 states per eV and atom at the Fermi level.", "The resistivity times λ is 10.5 × 10⁻¹⁶ Ω m² in the ab plane and 28.9 along c, with a harmonic mean of 13.3."]}, "run_times": {"this_property": ["r²SCAN single point with band energies, 7 runs (12 atoms, 225 k-points): from 9 s (bands at 48 k-points) to 3.4 min (bands at 1,593 k-points) on 16 vCPUs, summing to 5.7 min.", "BoltzTraP2, band interpolation and Boltzmann transport, 4 runs (12 atoms, 12 bands): from 8 s (91 irreducible k-points) to 32 s (1,593 irreducible k-points) on 4 vCPUs (AMD EPYC), summing to 65 s.", "Together these used 95 vCPU-minutes."]}}